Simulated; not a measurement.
{"formula": "Dy2OS2", "space_group": "Pnma", "property": "point defect", "of": {"defect": "Dy vacancy", "site": ["Dy", "4c", 0.1645, 0.25, 0.7557]}, "method": {"name": "HSE06 supercell at one k-point, with the atoms held where r²SCAN left them after a search in PBEsol, and corrected for its size", "program": "VASP 6.6.1, with our DFT code for the band gap and the permittivities, and pydefect 0.10.1 for the correction"}, "notes": ["At a charge of −1 or above, the vacancy's holes can bond the anions around it in many ways. So further starting structures brought those anions together, or moved one towards the empty site. The most promising new structures, if any, were also relaxed in r²SCAN, and count where it finds them clearly lower. A still lower one isn't ruled out.", "The remaining notes are on the crystal's structure and ground state.", "Dy is calculated as trivalent, with its 4f electrons held in the core, so their moment and levels are left out. Its PAW file is pslibrary's, regenerated with an added f projector that was set by agreement with VASP.", "The gap in r²SCAN is usually too narrow, but the 4f levels that are left out, above all Pr's and Tb's, can really lie inside a wide gap, and make the real one narrower still."], "caution": "Some of these results are doubtful; see the notes after them.", "structure": {"cell": {"a": 15.536, "b": 3.796, "c": 6.727}, "sites": [["Dy", "4c", 0.0408, 0.25, 0.2054], ["Dy", "4c", 0.1645, 0.25, 0.7557], ["O", "4c", 0.0307, 0.25, 0.8689], ["S", "4c", 0.3187, 0.25, 0.5454], ["S", "4c", 0.4004, 0.25, 0.0133]], "relaxed_in": "r²SCAN", "starting_structure": "a measured one from the Crystallography Open Database"}, "values": {"host_band_gap_eV": 3.13, "stable_charges": [3, 1, -3], "transition_levels": [{"charges": "+3/+1", "above_valence_band_eV": 0.52, "below_conduction_band_eV": 2.61}, {"charges": "+1/-3", "above_valence_band_eV": 1.24, "below_conduction_band_eV": 1.89}]}, "ground_state": {"method": "r²SCAN", "program": "our DFT code", "energy_above_hull_meV_per_atom": 12, "magnetic_order_without_4f_moments": "none"}, "notes_on_the_results": {"notes": ["Charges from +3 to −3 were calculated, in a supercell of 80 atoms whose images lie 10.1 Å apart. There, at one mean-value k-point, away from Γ, VASP relaxed 36 defect structures with PBEsol, and then, with r²SCAN, the best at each charge that the defect held. A relaxation stops, often at its first step in the second functional, once it is predicted to gain under 4 meV more in the first or 8 meV in the second, and that gain is counted. One that runs out of steps may have up to 50 meV left. The size correction (after Kumagai and Oba) uses a static permittivity of 15.3 to 18.1 by axis. Of two sites it is on the one that is lowest at a charge of −3, by 0.81 eV in PBEsol. Its other charges were started only there, and on another site its levels may differ.", "VASP then ran HSE06 on eight of the defect's structures and on the perfect cell, with the atoms held. Those are the states that were stable in r²SCAN or might become so, and the hybrid hasn't tested any other charge. The valence-band top is the perfect cell's highest level, moved by r²SCAN's step from its k-point to the true top, and the gap of 3.1 eV is HSE06's by our DFT code. The 4f electrons of Dy are held in the core, so any band edge, level or trapping that they would bring is left out.", "As the Fermi level rises through the gap, the defect's charge goes from +3 to +1, then −3. (+3/+1) lies 0.52 eV above the valence-band top and 2.61 eV below the conduction-band bottom. It takes more than one electron at once (negative U), and there the charge +2 lies 0.30 eV higher. (+1/−3) lies 1.24 eV above the valence-band top and 1.89 eV below the conduction-band bottom. It takes more than one electron at once (negative U), and there the charge 0 lies 0.52 eV higher, −1 lies 0.12 eV higher and −2 lies 0.36 eV higher.", "Counting from the valence-band top, the study from r²SCAN's energies, in the same gap, has (+3/+1) at 0.48 eV; (+1/−3) at 1.17 eV.", "At a charge of −3, its nearest O (at first 2.21 Å away) moves about 0.15 Å outwards, and its 2 nearest S (at first 2.70 Å away) move about 0.05 Å outwards. At a charge of +1, one S atom nearby moves 2.1 Å towards the site, and then has 2 S at 2.07 Å. At a charge of +3, one S atom nearby moves 2.9 Å, into the empty site, and then has 1 O at 1.62 Å and 2 S at 2.11 Å.", "At a charge of +3, HSE06 leaves a force of 1.1 eV/Å, net of any in the perfect cell, on an atom, so that state might gain up to some tenths of an eV by relaxing.", "At a charge of +3 it has in effect become S on Dy's site beside a vacancy of S. No barrier to that change was calculated, so a plain vacancy may persist, with other levels. Only the nearest neighbours are listed, so longer bonds may be left out.", "HSE06 often makes so wide a gap too narrow, by a few tenths of an eV or, in the widest, by over 2 eV, so levels may lie further from one edge or both than is given, and one just inside the true gap may be missed.", "Another form of this crystal is 3 meV per atom lower, so this one may be unstable to a distortion that this supercell can't hold."], "on_the_method": {"known_error": "This sort of defect wasn't checked systematically, but donors' levels deeper than 0.1 eV were 0.3 eV from measured ones on average, and anion vacancies' 0.5 eV."}}, "run_times": {"this_property": ["Our DFT code, r²SCAN single point (20 atoms, 24 k-points): 19 s on 4 vCPUs (Intel Xeon).", "Our DFT code, HSE06 single point (20 atoms, 24 k-points): 2.0 min on 16 vCPUs (AMD EPYC).", "Our DFT code, r²SCAN single point with band energies (20 atoms, 64 k-points, bands at 4 k-points): 28 s on 4 vCPUs (Intel Xeon).", "Our DFT code, r²SCAN DFPT Γ-point phonons, permittivity and Born charges with their ground state (20 atoms, 40 k-points, 384-point k-mesh for the field's response in a reduced basis): 12 min on 16 vCPUs (AMD EPYC).", "pydefect, finite-size charge corrections, 55 runs: 1 to 8 s each on 4 vCPUs, summing to 2.2 min.", "Its runs, timed or not, include those on the perfect crystal, and the semilocal search for the defect's structures."]}}